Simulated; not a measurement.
{"series": "Exchange of hydroxide, oxide or water for HF, to give Cr(VI) with 5 × fluoride, at a net charge of q", "what_changes": "the net charge q, by protons", "about": "These values are gathered from the members' own records, and the series may have further members that aren't given here. A pair of members is compared in the methods that have both. The methods disagree on it if two put it in opposite orders, each by more than any stated margin, and it's otherwise too close to tell if one is within that margin. Signs are counted likewise. A percentage is null where the mean size is within the margin. Agreement between methods doesn't show that they're right.", "quantities": [{"quantity": "log₁₀ K of exchange, with no outer waters", "methods_and_checks": ["Single points in def2-TZVPD and SMD water, with any CCSD(T) in a local approximation (DLPNO) and near its basis limit, on B3LYP-D4's structures and vibrations of the lowest forms that a learned potential proposed, at 25 °C. Each species' form was chosen by ωB97M-V, allowing for outer waters, and so needn't be its lowest without them, or in another method. We found too few measured constants of this sort to check it. As a rough guide, this is the check of our binding constants. Against 553 binding constants that were measured, or follow from measured constants, ωB97M-V's values with no outer waters were 9.3 powers of ten off on average (185% of their mean size), with a mean error of +9.3.", "The local approximation can err more for a metal's oxo ions than for other species. On seven such reactions it was within 0.04 eV of canonical CCSD(T) for four, and off by 1.0, 2.2 and 2.3 powers of ten for the rest, the last being for HMnO₄'s pKa with no outer waters, which it puts at −2.0 against the canonical −4.3 (about 50% off)."], "members": [{"member": "q = 0", "note": "[CrOF₄(H₂O)] + HF ⇌ [CrF₅(OH)] + H₂O. Its record lists a doubt.", "ωB97M-V": -39.8, "PBE0-D3(BJ)": -35.8, "r²SCAN-D4": -28.8, "LC-ωPBE-D3(BJ)": -40.3, "CCSD(T)": -47.2}, {"member": "q = −1", "note": "[CrOF₄(OH)]⁻ + HF ⇌ [CrOF₅]⁻ + H₂O. Its record lists a doubt.", "ωB97M-V": -2.9, "PBE0-D3(BJ)": -2.5, "r²SCAN-D4": -0.8, "LC-ωPBE-D3(BJ)": -2.3}]}, {"quantity": "the product's shortest bond from the centre to that ligand, in Å", "methods_and_checks": ["B3LYP-D4 in C-PCM water, with no outer waters. Each species' form was chosen by ωB97M-V, allowing for outer waters, and so needn't be its lowest without them, or in another method."], "members": [{"member": "q = 0", "note": "In [CrF₅(OH)].", "B3LYP-D4": 1.739}, {"member": "q = −1", "note": "In [CrOF₅]⁻.", "B3LYP-D4": 1.787}]}]}